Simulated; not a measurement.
{"formula": "Ba2CuTeO6", "space_group": "C2/m", "property": "effective masses", "method": {"name": "r²SCAN without spin–orbit coupling or phonons, as the bare bands' conductivity masses, averaged over each edge's carriers at 300 K", "program": "The DFT code and BoltzTraP2 26.3.1"}, "notes": ["A carrier's mass is the harmonic mean over directions.", "The distance to the next band is the least at one k-point, among the states within 0.1 eV of the edge.", "The masses are averaged over magnetic domains.", "The moments are held in their order, which a real crystal may have lost at 300 K. Another order, even of nearly the same energy, can halve or double a heavy mass.", "Values are capped at 50 mₑ. A heavier mass is only rough, and the interpolation's noise can make it far too light.", "The remaining notes are on the crystal's structure and ground state.", "r²SCAN can choose the wrong magnetic order, or give one to a crystal that really has none."], "caution": "Some of these results are doubtful; see the notes after them.", "values": {"electron_mass_mₑ": 7.1, "electron_masses_by_direction_mₑ": {"along b": 4.1, "at 2° from c": 6.3, "at 2° from the normal to the bc plane": "over 50"}, "electron_density_of_states_mass_mₑ": 9.1, "effective_density_of_conduction_states_at_300_K_per_cm3": 6.8e+20, "distance_to_the_next_conduction_band_of_its_spin_eV": 0.0, "hole_mass_mₑ": 4.2, "hole_masses_by_direction_mₑ": {"along a": 2.0, "along b": 4.9, "normal to the ab plane": 31}, "hole_density_of_states_mass_mₑ": 4.1, "effective_density_of_valence_states_at_300_K_per_cm3": 2.1e+20, "distance_to_the_next_valence_band_of_its_spin_eV": 0.09}, "structure": {"cell": {"a": 10.268, "b": 5.73, "c": 10.152, "beta": 107.94}, "sites": [["Ba", "4i", 0.1287, 0, 0.3776], ["Ba", "4i", 0.2847, 0, 0.8532], ["Cu", "4i", 0.4058, 0, 0.2155], ["Te", "2a", 0, 0, 0], ["Te", "2d", 0, 0.5, 0.5], ["O", "4i", 0.1797, 0, 0.1305], ["O", "4i", 0.3632, 0, 0.5939], ["O", "8j", 0.0576, 0.2412, 0.8944], ["O", "8j", 0.1026, 0.2718, 0.6329]], "relaxed_in": "r²SCAN", "starting_structure": "a calculated one from the Open Quantum Materials Database"}, "ground_state": {"method": "r²SCAN", "program": "dft", "energy_above_hull_meV_per_atom": 0, "magnetic_order": "antiferromagnetic"}, "notes_on_the_results": {"notes": ["Electrons: 4.10 mₑ along b, 6.34 at 2° from c and 56 at 2° from the normal to the bc plane, with a harmonic mean of 7.15. Their density-of-states mass, with all bands and valleys, is 9.06 mₑ. At the edge's own wavevector, the next band of its spin lies 0.01 eV higher. Among the states within 0.1 eV of the edge, that vertical distance falls to zero.", "The gap of these bands, 1.08 eV, is well under HSE06's, 3.38, but HSE06 can overstate the gaps of such compounds, so either may be the nearer.", "The magnetic cell is twice as large as the crystal's primitive cell. That folds the bands, so the next band can be the same one, brought from another wavevector.", "The remaining notes are on the crystal's structure and ground state.", "Without a U, the gap in r²SCAN of a compound with moments on an open d shell can be several times too narrow."], "on_the_method": {"known_error": "We have no test on magnets or on bands as narrow as its electrons' and holes', whose masses depend strongly on the functional, and whose real carriers often hop as small polarons."}}, "run_times": {"this_property": ["r²SCAN single point with band energies, 8 runs (40 atoms, 96 k-points, spin-polarised): from 2.9 min (bands at 223 k-points) to 5.8 min (bands at 148 k-points) on 16 vCPUs, summing to 29 min.", "BoltzTraP2, band interpolation and Boltzmann transport (40 atoms, 10 bands, 531 irreducible k-points): 8 s on 4 vCPUs (AMD EPYC).", "Together these used 7.8 vCPU-hours."]}}